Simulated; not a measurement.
{"material": "PtCoO₂ on α-Ga₂O₃(0001)", "family": "contacts to zinc oxide and gallium oxide", "design": {"semiconductor": "alpha-Ga2O3", "face": "(0001)", "contact": "PtCoO2"}, "name": "PtCoO₂ on α-Ga₂O₃(0001)", "semiconductor": "alpha-Ga2O3", "semiconductor_face": "(0001)", "contact": "PtCoO2", "contact_structure": "delafossite", "contact_space_group": "R-3m", "spin": "none, so any magnetic order is left out", "terminating_element": null, "segregated_element": null, "method": "Periodic cells of alternating semiconductor and contact, each with two interfaces and its own orientation of the contact, which takes the strain. The learned potential PET-MAD chose each cell's endings and arrangement. Our DFT code then relaxed all but the semiconductor's middle in r²SCAN (PAW, 480 eV). A barrier joins r²SCAN's Fermi level to the bulk's HSE06 band edges through the electrostatic potential in that middle, with spin–orbit coupling in the valence edge. It and the interface energy are means of the cell's two interfaces. The interface energy is against the bulk semiconductor and the strained contact, whose strain energy is the learned potential's, at the chemical potentials given, which are in the middle of any range that is left free, and against the pure element for any added atoms. That with no reservoir has each cell at the potentials that favour it least, of those that the two crystals allow. A relaxation has settled once its forces are under 0.12 eV/Å and the next step promises under 0.03 eV, or once they are under 0.35 eV/Å and two steps have gained under 0.03 eV.", "check_against_measurements": {"summary": "This method failed its comparison with measurements on such contacts. Against published electron barriers of 28 contacts on ZnO and β-Ga₂O₃, it was 0.57 eV off (root mean square), and 0.28 eV too low on average. The difference between two contacts was 0.75 eV off, which is worse than the 0.25 eV of predicting none, as it makes barriers vary with the metal far more than measured ones do. Compounds and interface energies are unchecked. That comparison came before the search was made to favour stoichiometric faces, and a rerun of most of its cases was still worse than predicting none. The calculated gaps of ZnO and β-Ga₂O₃ are only 2.50 and 4.19 eV, against a measured 3.35 (as quoted in Allen's thesis, University of Canterbury, 2008) and 4.88 (as quoted by Mock et al., Physical Review B 96, 245205, 2017), so hole barriers are probably too low. So these values are this method's, and aren't known to be a real contact's.", "properties": {}}, "notes": ["with one cell, the barrier is that of the arrangement found, and another search could give a different one", "every interface is clean and at 0 K; the search lets the outer 3 to 4 Å of each crystal mix, which for a reactive metal can take up most or all of the contact, as that may be only 11 Å thick", "the search is short and can miss the lowest arrangement, and the barriers have no image lowering or band bending", "the k-mesh is shifted to leave out the zone's centre, so states at a band's very edge aren't sampled; a negative barrier means that the Fermi level lies in the band, and its size is rough", "VASP supplied the band edges' small steps from the k-mesh to the true extrema, and the spin–orbit shift"], "caution": "Some of these results are doubtful; see the notes after them.", "electron_barrier_eV": 3.11, "hole_barrier_eV": 1.52, "hse06_band_gap_eV": 4.62, "interface_energy_J_per_m2": 0.16, "interface_energy_with_no_reservoir_J_per_m2": 1.97, "values_are": "means over the cells", "cells_without_a_result": 0, "barrier_standard_error_eV": 1.5, "barrier_standard_error_is": "from the difference between a cell's two interfaces", "chemical_potentials_against_the_elements_eV": {"Ga": -4.09, "O": -0.72, "Pt": -1.44, "Co": -1.44}, "cells": [{"contact_face": "(0001)", "contact_strains_percent": [2.0, 2.0], "area_angstrom2": 43.0, "formula": "Co18Ga37O90Pt12", "electron_barrier_eV": 3.11, "hole_barrier_eV": 1.52, "interface_energy_J_per_m2": 0.16, "rough_electron_barriers_at_the_semiconductors_upper_and_lower_faces_from_the_field_in_its_middle_eV": [1.6, 4.61], "k_mesh": [6, 4, 1], "largest_force_eV_per_angstrom": 0.045, "relaxation_settled": true, "thickest_mixed_layer_angstrom": 0.0, "contact_atoms": 66, "contact_atoms_over_3.6_angstrom_from_the_semiconductors": 41, "structure_from_the_learned_potential": {"lattice_angstrom": [[4.984, 0.0, 0.0], [0.0, 8.633, 0.0], [-1.693, 0.049, 36.542]], "species": ["O", "O", "O", "O", "O", "O", "Co", "Co", "Co", "Co", "Co", "Co", "O", "O", "O", "O", "O", "O", "Ga", "Ga", "O", "O", "O", "O", "O", "O", "Ga", "Ga", "Ga", "Ga", "O", "O", "O", "O", "O", "O", "Ga", "Ga", "Ga", "Ga", "O", "O", "O", "O", "O", "O", "Ga", "Ga", "Ga", "Ga", "O", "O", "O", "O", "O", "O", "Ga", "Ga", "Ga", "Ga", "O", "O", "O", "O", "O", "O", "Ga", "Ga", "Ga", "Ga", "O", "O", "O", "O", "O", "O", "Ga", "Ga", "Ga", "Ga", "O", "O", "O", "O", "O", "O", "Ga", "Ga", "Ga", "Ga", "O", "O", "O", "O", "O", "O", "Ga", "Ga", "Ga", "Ga", "O", "O", "O", "O", "O", "O", "Ga", "Ga", "Ga", "O", "O", "O", "O", "O", "O", "Co", "Co", "Co", "Co", "Co", "Co", "O", "O", "O", "O", "O", "O", "Pt", "Pt", "Pt", "Pt", "Pt", "Pt", "O", "O", "O", "O", "O", "O", "Co", "Co", "Co", "Co", "Co", "Co", "O", "O", "O", "O", "O", "O", "Pt", "Pt", "Pt", "Pt", "Pt", "Pt"], "cartesian_positions_angstrom": [[0.826, 1.441, -13.313], [3.321, 2.879, -13.311], [3.318, 5.756, -13.315], [0.827, 4.315, -13.312], [0.83, 7.196, -13.317], [3.32, -0.001, -13.316], [4.138, 4.339, -12.352], [1.682, 2.878, -12.352], [4.174, 7.195, -12.356], [1.646, 0.022, -12.354], [4.138, 1.419, -12.352], [1.646, 5.736, -12.353], [-0.003, 5.757, -11.499], [2.488, 1.438, -11.498], [2.488, 4.318, -11.484], [-0.003, -0.0, -11.486], [-0.003, 2.878, -11.41], [2.49, 7.194, -11.412], [4.986, 2.878, -9.434], [2.494, 7.194, -9.436], [1.736, 2.816, -8.921], [1.574, 5.722, -8.924], [1.68, 0.094, -8.922], [4.228, 7.132, -8.922], [4.173, 4.41, -8.921], [4.066, 1.406, -8.923], [2.495, 4.316, -8.086], [4.987, -0.001, -8.086], [2.494, 1.439, -7.747], [4.986, 5.755, -7.747], [0.963, 4.338, -6.692], [3.242, 2.98, -6.693], [0.786, 1.314, -6.691], [3.278, 5.63, -6.691], [3.456, 0.021, -6.692], [0.75, 7.296, -6.693], [0.002, 2.878, -5.909], [2.494, 7.194, -5.909], [4.984, 0.0, -5.313], [2.492, 4.317, -5.313], [1.728, 8.498, -4.442], [4.237, 1.566, -4.443], [1.512, 2.886, -4.444], [4.221, 4.182, -4.442], [1.745, 5.882, -4.443], [4.004, 7.203, -4.444], [2.492, 1.439, -3.657], [0.0, 5.755, -3.657], [0.0, 2.878, -3.064], [2.492, 7.194, -3.064], [0.757, 4.445, -2.24], [3.249, 2.75, -2.24], [0.979, 1.439, -2.24], [3.249, 0.128, -2.24], [0.757, 7.066, -2.24], [3.471, 5.755, -2.24], [2.492, 4.316, -1.417], [0.0, 0.0, -1.417], [2.492, 1.439, -0.823], [0.0, 5.755, -0.823], [4.228, 1.311, 0.0], [1.736, 3.006, 0.0], [4.005, 4.316, 0.0], [1.736, 5.627, 0.0], [4.228, 7.322, 0.0], [1.513, 8.633, 0.0], [0.0, 2.878, 0.823], [2.492, 7.194, 0.823], [2.492, 4.316, 1.417], [4.984, 8.633, 1.417], [3.249, 5.884, 2.24], [0.757, 4.188, 2.24], [3.471, 2.878, 2.24], [0.757, 1.567, 2.24], [3.249, 8.505, 2.24], [0.979, 7.194, 2.24], [0.0, 5.755, 3.064], [2.492, 1.439, 3.064], [0.0, 2.878, 3.657], [2.492, 7.194, 3.657], [1.743, 2.757, 4.5], [4.233, 4.436, 4.512], [1.509, 5.757, 4.489], [4.22, 7.054, 4.484], [1.734, 0.135, 4.475], [4.012, 1.438, 4.494], [2.493, 4.341, 5.318], [4.982, 8.607, 5.287], [-0.005, 5.784, 5.931], [2.5, 1.41, 5.881], [0.8, 7.33, 6.7], [0.76, 1.342, 6.704], [0.982, 4.311, 6.74], [3.474, 0.008, 6.735], [3.259, 5.613, 6.774], [3.215, 3.001, 6.772], [4.967, 2.89, 7.388], [2.496, 7.164, 7.773], [5.0, 0.018, 8.055], [2.512, 4.304, 8.208], [1.658, 8.522, 8.915], [4.055, 7.311, 8.944], [1.72, 5.798, 8.966], [4.256, 1.615, 8.99], [4.284, 4.302, 9.058], [1.652, 2.806, 9.116], [2.577, 1.197, 9.718], [0.057, 6.012, 9.726], [0.05, 2.952, 10.157], [3.216, 0.202, 11.382], [0.791, 1.576, 11.443], [0.72, 7.124, 11.387], [3.362, 5.772, 11.462], [0.751, 4.316, 11.459], [3.384, 2.901, 11.469], [1.644, 5.8, 12.379], [1.596, 8.676, 12.367], [4.104, 7.226, 12.374], [4.118, 1.479, 12.46], [1.655, 2.933, 12.466], [4.124, 4.378, 12.468], [2.427, 7.254, 13.298], [-0.05, 8.655, 13.334], [-0.034, 5.83, 13.351], [2.447, 1.462, 13.362], [2.472, 4.378, 13.376], [0.004, 2.914, 13.403], [-0.016, 2.919, 15.378], [2.453, 1.472, 15.357], [-0.039, 5.817, 15.347], [2.464, 4.369, 15.363], [-0.042, 0.035, 15.337], [2.44, 7.244, 15.32], [-0.036, 2.926, 17.369], [2.458, 1.488, 17.354], [-0.034, 5.802, 17.347], [2.458, 4.363, 17.361], [-0.035, 0.049, 17.346], [2.458, 7.241, 17.333], [0.795, 1.484, 18.302], [3.289, 0.045, 18.292], [0.796, 4.365, 18.304], [3.287, 2.924, 18.307], [0.797, 7.242, 18.291], [3.288, 5.804, 18.294], [1.629, 0.043, 19.239], [4.121, 7.242, 19.236], [1.624, 2.924, 19.249], [4.118, 1.481, 19.245], [1.628, 5.807, 19.24], [4.117, 4.368, 19.247], [4.118, 4.368, 21.253], [1.621, 2.925, 21.254], [4.116, 7.242, 21.247], [1.628, 5.802, 21.249], [4.118, 1.481, 21.252], [1.628, 0.048, 21.248]]}, "structure_relaxed_in_r2scan": {"lattice_angstrom": [[4.984, 0.0, 0.0], [0.0, 8.633, 0.0], [-1.695, 0.048, 36.564]], "species": ["O", "O", "O", "O", "O", "O", "Co", "Co", "Co", "Co", "Co", "Co", "O", "O", "O", "O", "O", "O", "Ga", "Ga", "O", "O", "O", "O", "O", "O", "Ga", "Ga", "Ga", "Ga", "O", "O", "O", "O", "O", "O", "Ga", "Ga", "Ga", "Ga", "O", "O", "O", "O", "O", "O", "Ga", "Ga", "Ga", "Ga", "O", "O", "O", "O", "O", "O", "Ga", "Ga", "Ga", "Ga", "O", "O", "O", "O", "O", "O", "Ga", "Ga", "Ga", "Ga", "O", "O", "O", "O", "O", "O", "Ga", "Ga", "Ga", "Ga", "O", "O", "O", "O", "O", "O", "Ga", "Ga", "Ga", "Ga", "O", "O", "O", "O", "O", "O", "Ga", "Ga", "Ga", "Ga", "O", "O", "O", "O", "O", "O", "Ga", "Ga", "Ga", "O", "O", "O", "O", "O", "O", "Co", "Co", "Co", "Co", "Co", "Co", "O", "O", "O", "O", "O", "O", "Pt", "Pt", "Pt", "Pt", "Pt", "Pt", "O", "O", "O", "O", "O", "O", "Co", "Co", "Co", "Co", "Co", "Co", "O", "O", "O", "O", "O", "O", "Pt", "Pt", "Pt", "Pt", "Pt", "Pt"], "cartesian_positions_angstrom": [[0.825, 1.444, -13.314], [3.327, 2.879, -13.312], [3.317, 5.76, -13.316], [0.827, 4.311, -13.313], [0.836, 7.195, -13.318], [3.319, -0.005, -13.317], [4.139, 4.34, -12.349], [1.687, 2.878, -12.348], [4.179, 7.194, -12.352], [1.647, 0.023, -12.351], [4.139, 1.416, -12.349], [1.647, 5.732, -12.35], [-0.001, 5.756, -11.49], [2.49, 1.438, -11.489], [2.49, 4.317, -11.476], [-0.001, -0.001, -11.478], [-0.002, 2.878, -11.399], [2.491, 7.195, -11.402], [4.986, 2.878, -9.443], [2.494, 7.195, -9.445], [1.736, 2.818, -8.92], [1.575, 5.723, -8.919], [1.678, 0.094, -8.92], [4.228, 7.134, -8.921], [4.171, 4.41, -8.92], [4.067, 1.406, -8.918], [2.494, 4.316, -8.074], [4.986, -0.001, -8.074], [2.493, 1.439, -7.729], [4.986, 5.756, -7.73], [0.958, 4.338, -6.696], [3.24, 2.978, -6.695], [0.786, 1.319, -6.696], [3.278, 5.636, -6.696], [3.45, 0.021, -6.696], [0.748, 7.294, -6.695], [-0.0, 2.878, -5.899], [2.492, 7.195, -5.899], [4.984, 0.0, -5.302], [2.492, 4.317, -5.302], [1.729, 8.501, -4.453], [4.234, 1.564, -4.453], [1.513, 2.885, -4.453], [4.221, 4.184, -4.453], [1.742, 5.88, -4.453], [4.005, 7.202, -4.453], [2.492, 1.439, -3.657], [0.0, 5.755, -3.657], [0.0, 2.878, -3.064], [2.492, 7.194, -3.064], [0.757, 4.445, -2.24], [3.249, 2.75, -2.24], [0.979, 1.439, -2.24], [3.249, 0.128, -2.24], [0.757, 7.066, -2.24], [3.471, 5.755, -2.24], [2.492, 4.316, -1.417], [0.0, 0.0, -1.417], [2.492, 1.439, -0.823], [0.0, 5.755, -0.823], [4.228, 1.311, 0.0], [1.736, 3.006, 0.0], [4.005, 4.316, 0.0], [1.736, 5.627, 0.0], [4.228, 7.322, 0.0], [1.513, 8.633, 0.0], [0.0, 2.878, 0.823], [2.492, 7.194, 0.823], [2.492, 4.316, 1.417], [4.984, 8.633, 1.417], [3.249, 5.884, 2.24], [0.757, 4.188, 2.24], [3.471, 2.878, 2.24], [0.757, 1.567, 2.24], [3.249, 8.505, 2.24], [0.979, 7.194, 2.24], [0.0, 5.755, 3.064], [2.492, 1.439, 3.064], [0.0, 2.878, 3.657], [2.492, 7.194, 3.657], [1.742, 2.756, 4.508], [4.234, 4.434, 4.521], [1.51, 5.758, 4.498], [4.219, 7.052, 4.491], [1.736, 0.135, 4.482], [4.013, 1.439, 4.503], [2.494, 4.341, 5.312], [4.984, 8.605, 5.279], [-0.002, 5.783, 5.925], [2.503, 1.408, 5.875], [0.802, 7.33, 6.703], [0.763, 1.34, 6.702], [0.982, 4.307, 6.743], [3.475, 0.009, 6.74], [3.263, 5.616, 6.779], [3.216, 3.0, 6.776], [4.968, 2.885, 7.367], [2.501, 7.169, 7.767], [5.008, 0.018, 8.044], [2.517, 4.308, 8.197], [1.66, 8.524, 8.914], [4.056, 7.32, 8.945], [1.725, 5.799, 8.963], [4.266, 1.618, 8.987], [4.285, 4.31, 9.062], [1.665, 2.807, 9.119], [2.588, 1.197, 9.704], [0.062, 6.015, 9.703], [0.06, 2.955, 10.139], [3.204, 0.207, 11.382], [0.779, 1.588, 11.45], [0.715, 7.118, 11.387], [3.355, 5.771, 11.468], [0.739, 4.31, 11.464], [3.382, 2.897, 11.471], [1.638, 5.801, 12.39], [1.59, 8.679, 12.372], [4.1, 7.221, 12.379], [4.108, 1.483, 12.467], [1.645, 2.934, 12.477], [4.117, 4.378, 12.476], [2.424, 7.258, 13.31], [-0.052, 8.653, 13.339], [-0.038, 5.83, 13.364], [2.436, 1.463, 13.374], [2.463, 4.38, 13.388], [-0.006, 2.916, 13.414], [-0.018, 2.921, 15.391], [2.447, 1.474, 15.369], [-0.043, 5.818, 15.36], [2.459, 4.372, 15.378], [-0.045, 0.037, 15.347], [2.433, 7.248, 15.333], [-0.039, 2.926, 17.383], [2.455, 1.488, 17.367], [-0.039, 5.802, 17.361], [2.454, 4.363, 17.374], [-0.039, 0.049, 17.354], [2.453, 7.242, 17.344], [0.792, 1.485, 18.312], [3.285, 0.046, 18.302], [0.792, 4.366, 18.316], [3.284, 2.926, 18.319], [0.793, 7.243, 18.301], [3.284, 5.805, 18.306], [1.625, 0.044, 19.249], [4.117, 7.243, 19.248], [1.622, 2.924, 19.26], [4.115, 1.48, 19.256], [1.624, 5.809, 19.252], [4.113, 4.369, 19.258], [4.118, 4.37, 21.266], [1.62, 2.925, 21.267], [4.114, 7.243, 21.26], [1.627, 5.802, 21.262], [4.118, 1.48, 21.265], [1.628, 0.049, 21.261]]}}], "notes_on_the_results": {"notes": ["at hole barriers under 0.80 eV the Fermi level is inside r²SCAN's own valence band, whose holes may hold the barrier up", "the search could add or remove atoms at the chemical potentials given, as if from a reservoir, and the interface energy includes what that gained; had the two crystals been their only source, with pure elements left over, the same cells would give 1.97 J/m², or less if those elements reacted in turn"]}, "run_times": ["structure search with the learned potential PET-MAD (157 atoms): 911 s on 16 vCPUs (AMD EPYC).", "r²SCAN relaxation in our DFT code (157 atoms): 292 s on 16 vCPUs (AMD EPYC).", "r²SCAN single point in our DFT code (157 atoms): 758 s on 16 vCPUs (AMD EPYC)."]}